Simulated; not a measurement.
{"formula": "Ag2ScGaS4", "space_group": "I-4", "property": "phonon spectrum", "method": {"name": "harmonic phonons by finite displacements in r²SCAN", "program": "The DFT code for the forces and phonopy 4.13 for the interpolation, with our own scripts for the force constants and sums", "known_error": "In our tests of r²SCAN on insulators without moments, the highest optical frequency at Γ, without any longitudinal shift, was typically 1.3% from the measured one (91 crystals) and the entropy at 298 K 1.2% (62), with nine in ten within about 6 and 4%, but one soft polar mode was 30% too low."}, "notes": ["The force constants are from frozen waves at 4 distinct wavevectors, on a superlattice that is at least 11 Å across.", "The LO–TO splitting is from Born charges and ε∞ found by perturbation theory with r²SCAN.", "The optical frequencies at Γ are without the shift of the longitudinal modes.", "The sums over the modes are given whether or not the crystal survives to each temperature, and leave out anharmonicity and thermal expansion.", "An instability between the calculated wavevectors could be missed, as could a weak one to a uniform strain.", "The Debye temperature is that of a Debye spectrum with the same mean frequency, and can lie far from the usual one, which rests on the sound waves.", "The dispersion's lines are in the reciprocal axes of the conventional cell, and run from Γ up to the wave that doubles the primitive cell. A point with * is interpolated, which is least sure for the lowest branches, and can make a real mode imaginary. At ζ = 0 the longitudinal modes have their shift for that direction.", "Wavevectors q are in the reciprocal axes of the conventional cell.", "The remaining notes are on the crystal's structure and ground state.", "r²SCAN puts Cu's and Ag's filled d levels too high, so such a compound's gap is typically 0.6 to 1.1 eV too narrow, and can close."], "structure": {"cell": {"a": 5.739, "c": 11.105}, "sites": [["Ag", "2a", 0, 0, 0], ["Ag", "2c", 0, 0.5, 0.25], ["Sc", "2b", 0, 0, 0.5], ["Ga", "2d", 0, 0.5, 0.75], ["S", "8g", 0.2213, 0.2641, 0.6306]], "relaxed_in": "r²SCAN", "starting_structure": "a calculated one from the Alexandria database"}, "values": {"has_imaginary_modes": false, "highest_frequency_cm-1": 410, "optical_frequencies_at_gamma_cm-1": [33, 33, 48, 70, 90, 90, 152, 152, 183, 211, 211, 211, 236, 277, 314, 314, 325, 353, 353, 354, 361], "highest_longitudinal_frequency_at_gamma_cm-1": 410, "frequencies_at_zone_boundary_cm-1": {"q = (1/2, 0, 1/2)": [28, 33, 43, 47, 60, 66, 83, 94, 116, 142, 144, 168, 198, 219, 225, 227, 273, 302, 323, 334, 353, 361, 364, 386], "q = (1/2, 1/2, 0)": [29, 36, 41, 42, 47, 48, 78, 95, 122, 129, 160, 164, 205, 210, 222, 227, 287, 291, 328, 333, 351, 357, 365, 380], "q = (0, 0, 1)": [32, 32, 43, 43, 43, 54, 86, 86, 131, 144, 152, 152, 209, 209, 220, 225, 295, 301, 316, 316, 357, 357, 372, 402]}, "dispersion_cm-1": {"(ζ, 0, 0)": {"ζ = 0": [0, 0, 0, 33, 33, 49, 70, 90, 91, 152, 153, 183, 211, 211, 217, 236, 277, 314, 325, 326, 353, 354, 361, 390], "ζ = 1/4*": [23, 27, 32, 42, 54, 57, 73, 90, 91, 146, 152, 178, 202, 219, 220, 233, 273, 311, 323, 330, 356, 357, 361, 387], "ζ = 1/2*": [28, 36, 41, 49, 61, 67, 81, 93, 111, 139, 148, 168, 197, 221, 224, 227, 272, 304, 320, 335, 355, 362, 364, 383], "ζ = 3/4*": [31, 38, 43, 46, 54, 57, 83, 92, 129, 139, 150, 159, 201, 214, 224, 226, 283, 300, 317, 328, 356, 360, 368, 393], "ζ = 1": [32, 32, 43, 43, 43, 54, 86, 86, 131, 144, 152, 152, 209, 209, 220, 225, 295, 301, 316, 316, 357, 357, 372, 402]}, "(ζ, ζ, 0)": {"ζ = 0": [0, 0, 0, 33, 33, 49, 70, 90, 91, 152, 153, 183, 211, 211, 217, 236, 277, 314, 325, 326, 353, 354, 361, 390], "ζ = 1/8*": [16, 22, 32, 36, 43, 53, 71, 90, 91, 148, 154, 180, 205, 213, 222, 235, 275, 313, 324, 327, 354, 356, 361, 389], "ζ = 1/4*": [27, 33, 33, 41, 56, 67, 77, 90, 96, 138, 155, 173, 199, 217, 226, 230, 274, 308, 324, 330, 354, 358, 361, 385], "ζ = 3/8*": [29, 36, 38, 42, 51, 59, 79, 93, 114, 131, 158, 167, 200, 218, 222, 227, 278, 300, 326, 333, 352, 358, 364, 381], "ζ = 1/2": [29, 36, 41, 42, 47, 48, 78, 95, 122, 129, 160, 164, 205, 210, 222, 227, 287, 291, 328, 333, 351, 357, 365, 380]}, "(0, 0, ζ)": {"ζ = 0": [0, 0, 0, 33, 33, 49, 70, 90, 90, 152, 152, 186, 211, 211, 226, 236, 277, 314, 314, 325, 353, 353, 354, 410], "ζ = 1/4*": [12, 12, 31, 34, 34, 51, 71, 90, 90, 152, 152, 183, 211, 211, 225, 235, 279, 315, 315, 321, 354, 354, 358, 409], "ζ = 1/2*": [23, 23, 37, 37, 42, 57, 85, 88, 88, 152, 152, 174, 210, 210, 222, 232, 284, 313, 315, 315, 355, 355, 365, 406], "ζ = 3/4*": [30, 30, 41, 41, 43, 55, 87, 87, 111, 152, 152, 159, 210, 210, 220, 228, 290, 306, 315, 315, 356, 356, 370, 403], "ζ = 1": [32, 32, 43, 43, 43, 54, 86, 86, 131, 144, 152, 152, 209, 209, 220, 225, 295, 301, 316, 316, 357, 357, 372, 402]}}, "density_of_states": {"bin_width_cm-1": 25, "percent_of_modes": [1, 17, 7, 9, 3, 5, 7, 2, 11, 4, 1, 4, 6, 5, 12, 4, 0]}, "mean_frequency_cm-1": 190, "mean_frequency_by_element_cm-1": {"Ag": 65, "Sc": 225, "Ga": 177, "S": 247}, "debye_temperature_of_the_mean_frequency_K": 365, "widest_gap_cm-1": 35, "branch_groups": [{"branches": 12, "range_cm-1": [0, 186], "kinetic_energy_percent": {"Ag": 47, "S": 23, "Ga": 17, "Sc": 13}}, {"branches": 4, "range_cm-1": [197, 236], "kinetic_energy_percent": {"S": 87}}, {"branches": 4, "range_cm-1": [271, 335], "kinetic_energy_percent": {"S": 74, "Ga": 16}}, {"branches": 3, "range_cm-1": [351, 372], "kinetic_energy_percent": {"S": 70, "Sc": 23}}, {"branches": 1, "range_cm-1": [379, 410], "kinetic_energy_percent": {"S": 67, "Sc": 31}}], "zero_point_energy_meV_per_atom": 35.4, "vibrational_free_energy_meV_per_atom": {"50 K": 34, "100 K": 28, "200 K": 7, "298 K": -25, "600 K": -165, "1000 K": -408}, "vibrational_entropy_J_per_K_mol_atoms": {"50 K": 6.7, "100 K": 14.5, "200 K": 26.7, "298 K": 35.4, "600 K": 52.0, "1000 K": 64.6}, "isochoric_heat_capacity_J_per_K_mol_atoms": {"50 K": 8.4, "100 K": 14.4, "200 K": 20.6, "298 K": 22.7, "600 K": 24.4, "1000 K": 24.7}, "isochoric_specific_heat_at_298_K_J_per_g_K": 0.397, "mean_on_site_force_constant_N_per_m": {"Ag": 43, "Sc": 175, "Ga": 175, "S": 134}, "rms_displacement_along_one_axis_at_298_K_Å": {"Ag": 0.192, "Sc": 0.123, "Ga": 0.122, "S": 0.134}, "rms_displacement_along_one_axis_at_0_K_Å": {"Ag": 0.058, "Sc": 0.051, "Ga": 0.047, "S": 0.056}, "rms_displacement_by_axis_at_298_K_Å": {"Ag": {"c": 0.202, "perpendicular to c": 0.187}, "Sc": {"c": 0.117, "perpendicular to c": 0.126}, "Ga": {"c": 0.122, "perpendicular to c": 0.121}, "S": {"c": 0.14, "perpendicular to c": 0.131}}}, "ground_state": {"method": "r²SCAN", "program": "dft", "energy_above_hull_meV_per_atom": 74, "magnetic_order": "none"}, "notes_on_the_results": {"notes": ["The zone's boundary is listed only where a wave doubles the cell. The softest mode there has 87% of its kinetic energy on Ag and 12% on S. Ag moves furthest."]}, "run_times": {"this_property": ["r²SCAN single point, 15 runs (8 atoms, 128 k-points): 25 to 44 s each on 4 vCPUs (Intel Xeon), summing to 10 min.", "r²SCAN single point, 44 runs (16 atoms, 64 k-points): 17 to 38 s each on 16 vCPUs (Intel Xeon), summing to 17 min.", "r²SCAN DFPT permittivity and Born charges with their ground state (8 atoms, 75 k-points, further k-points of its own for the field's response): 22 s on 16 vCPUs (Intel Xeon).", "phonopy, phonon spectrum and thermal properties from given force constants (8 atoms): 3 s on 4 vCPUs (AMD EPYC).", "phonopy, phonon density of states from given force constants (8 atoms): 2 s on 4 vCPUs (AMD EPYC).", "phonopy, phonon dispersion from given force constants (8 atoms): 2 s on 4 vCPUs (AMD EPYC).", "Together these used 5.3 vCPU-hours."]}}